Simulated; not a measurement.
{"formula": "CeMn2B6", "space_group": "Immm", "property": "electric field gradients and quadrupole couplings", "method": {"name": "r²SCAN", "program": "dft", "known_error": "In our tests on 74 crystals, none a known magnet or with a U, 83 quadrupole couplings lay typically 10% from the measured ones, but small ones can be far off, and in four salts with nearly degenerate d orbitals Fe's Mössbauer splittings were mostly 1.6 to 3 times too large."}, "notes": ["The gradients are for atoms at rest. Vzz is the tensor's principal value of largest size. A coupling is the size of eQVzz/h, for the isotope's tabulated quadrupole moment Q (Stone, IAEA, INDC(NDS)-0833, 2021). A site's number counts its element's sites in the structure's order.", "Spin–orbit coupling is left out, which can move the gradients at and beside Ce. In our tests it moved some heavy elements' by next to nothing, and Bi's in Bi₂Se₃ by over half.", "The gradients are those of the magnetic state, whose order, uneven filling of the orbitals or slight distortion can give a site a gradient or an asymmetry that the structure's symmetry forbids. Where it makes a site's atoms differ, the largest is given. An NQR line leaves out the hyperfine field of that order, which would split it.", "The remaining notes are on the crystal's structure and ground state.", "r²SCAN leaves the 4f electron of trivalent Ce at the Fermi level, which can make an insulator a metal. A partly filled 4f shell has several states in r²SCAN, and a calculation can end in one that is up to 0.1 eV per atom above the lowest.", "r²SCAN can give a metal moments that are too large, or that the real one lacks, and can choose the wrong order."], "caution": "Some of these results are doubtful; see the notes after them.", "values": {"sites": {"Ce": {"Vzz_1e21_V_per_m2": null}, "Mn": {"Vzz_1e21_V_per_m2": -2.93, "asymmetry": 0.72, "isotope": "55Mn", "quadrupole_coupling_size_MHz": 23.4, "highest_NQR_line_MHz": 6.47}, "B1": {"Vzz_1e21_V_per_m2": 0.47, "asymmetry": 0.8, "Vzz_axis": "along a", "isotope": "11B", "quadrupole_coupling_size_MHz": 0.457, "highest_NQR_line_MHz": 0.251}, "B2": {"Vzz_1e21_V_per_m2": 0.6, "asymmetry": 0.74, "Vzz_axis": "at 72° to its shortest bond (to B)", "isotope": "11B", "quadrupole_coupling_size_MHz": 0.588, "highest_NQR_line_MHz": 0.32}}}, "structure": {"cell": {"a": 3.108, "b": 6.454, "c": 8.281}, "sites": [["Ce", "2a", 0, 0, 0], ["Mn", "4j", 0.5, 0, 0.3452], ["B", "4h", 0, 0.1418, 0.5], ["B", "8l", 0, 0.235, 0.3033]], "relaxed_in": "r²SCAN", "starting_structure": "a calculated one from the Alexandria database"}, "ground_state": {"method": "r²SCAN", "program": "dft", "energy_above_hull_meV_per_atom": 0, "magnetic_order": "antiferromagnetic"}, "notes_on_the_results": {"notes": ["In 10²¹ V/m², Vzz comes out as +12.9 (asymmetry 0.22) at Ce. That isn't given as a value, since the f shell may be partly filled, and this calculation can't be relied on for which of its orbitals are filled.", "By Löwdin's projections, B1's p orbital along the axis of Vzz holds 0.88 electrons, and the two across it 0.87 each on average; B2's p orbital along the axis of Vzz holds 0.83 electrons, and the two across it 0.88 each on average. These counts move charge from anions to cations, so they compare only between sites with like neighbours, and to about 0.03 electron. In our tests an imbalance of under 0.2 electron followed the gradient poorly.", "At Mn, a coarser mesh of k-points may change the gradient by up to a quarter, or by 0.04 × 10²¹ V/m² where it is small."]}, "run_times": {"this_property": ["r²SCAN single point with electric field gradients, 2 runs (18 atoms, spin-polarised): 43 s (560 k-points) and 63 s (1,152 k-points) on 16 vCPUs (Intel Xeon).", "r²SCAN single point (18 atoms, 560 k-points, spin-polarised): 54 s on 16 vCPUs (Intel Xeon).", "Together these used 43 vCPU-minutes."]}}